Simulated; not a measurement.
{"formula": "Hf5Re24", "space_group": "I-43m", "property": "electric field gradients and quadrupole couplings", "method": {"name": "r²SCAN", "program": "dft", "known_error": "In our tests on 74 crystals, 83 quadrupole couplings of various elements lay typically 10% from the measured ones, and within 25% four times in five, though small ones can be far off."}, "notes": ["The gradients are for atoms at rest. Vzz is the tensor's principal value of largest size. A coupling is the size of eQVzz/h, for the isotope's tabulated quadrupole moment Q (Stone, IAEA, INDC(NDS)-0833, 2021). A site's number counts its element's sites in the structure's order. The gradients are calculated with harder PAW data than usual, which can change the gradients at elements other than Re by about a tenth.", "Spin–orbit coupling is left out, which can move the gradients at and beside Hf and Re. In our tests it moved some heavy elements' by next to nothing, and Bi's in Bi₂Se₃ by over half."], "caution": "Some of these results are doubtful; see the notes after them.", "structure": {"cell": {"a": 9.714}, "sites": [["Hf", "2a", 0, 0, 0], ["Hf", "8c", 0.186, 0.186, 0.186], ["Re", "24g", 0.0911, 0.0911, 0.7151], ["Re", "24g", 0.1404, 0.1404, 0.4639]], "relaxed_in": "r²SCAN", "starting_structure": "a calculated one from the Materials Project"}, "values": {"sites": {"Hf1": {"Vzz_1e21_V_per_m2": 0.0}, "Hf2": {"Vzz_1e21_V_per_m2": 4.63, "asymmetry": 0.0, "isotope": "177Hf", "quadrupole_coupling_size_MHz": 378, "highest_NQR_line_MHz": 80.9}, "Re1": {"Vzz_1e21_V_per_m2": -9.73, "asymmetry": 0.4, "Vzz_axis": "at 44° to its shortest bond (to Re)", "isotope": "187Re", "quadrupole_coupling_size_MHz": 456, "highest_NQR_line_MHz": 133}, "Re2": {"Vzz_1e21_V_per_m2": 5.7, "asymmetry": 0.85, "Vzz_axis": "at 77° to its shortest bond (to Re)", "isotope": "187Re", "quadrupole_coupling_size_MHz": 268, "highest_NQR_line_MHz": 72.6}}}, "ground_state": {"method": "r²SCAN", "program": "dft", "energy_above_hull_meV_per_atom": 0, "magnetic_order": "none"}, "notes_on_the_results": {"notes": ["By Löwdin's projections, Re1's d orbitals hold 5.92 electrons, and dxy + dx²−y² − (dxz + dyz)/2 − dz² is 0.00, with z along the axis of Vzz; Re2's d orbitals hold 5.99 electrons, and dxy + dx²−y² − (dxz + dyz)/2 − dz² is +0.05, with z along the axis of Vzz. These counts move charge from anions to cations, so they compare only between sites with like neighbours, and to about 0.03 electron. A positive imbalance makes Vzz more positive, but uneven p orbitals, which aren't counted, often outweigh it.", "At Hf2, a coarser mesh of k-points may change the gradient by up to a quarter, or by 0.04 × 10²¹ V/m² where it is small.", "Where the asymmetry is near 1, Vzz's sign and axis say little."]}, "run_times": {"this_property": ["r²SCAN single point with electric field gradients (29 atoms, 6×6×6 k-mesh, 800 eV cutoff): 3.9 min on 16 vCPUs (Intel Xeon).", "r²SCAN single point with electric field gradients (29 atoms, 5×5×5 k-mesh, 800 eV cutoff): 10 min on 4 vCPUs (Intel Xeon).", "r²SCAN single point (29 atoms, 6×6×6 k-mesh): 55 s on 16 vCPUs (Intel Xeon).", "Together these used 2.0 vCPU-hours."]}}